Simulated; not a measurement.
{"property": "how strain changes a hop's barrier", "host": "β-Ga2O3", "formula": "Ga2O3", "defect": "an interstitial Pd", "symbol": "Pd_i", "method": "Plane-wave PAW DFT in our DFT code, in a supercell of 170 sites with one k-point away from Γ, Gaussian smearing of 0.01 eV and no symmetry, at 0 K and without vibrations, dispersion or spin–orbit coupling. The starts are the lowest form and the highest saddle of the lowest path for long-range travel that a search with elastic bands had found in r²SCAN, without strain and with an older build. r²SCAN relaxed the atoms to 0.005 eV/Å without strain, and to 0.01 at each strain of the series. The saddle, to twice those forces, came from a minimum-mode search that tested its curvature and order once but not its ends, and was mostly followed by relaxations across that mode and our own Newton steps along it. HSE06 and PBEsol each moved the atoms again, without strain. Each method has its own lattice and elastic constants, and its cutoff's middle is 570 eV in r²SCAN, 510 eV in HSE06 and 510 eV in PBEsol. Each relaxed cell was searched for lower electronic states. A strained one starts from the unstrained structure and magnetic order, so another form may come lower under strain. Dipoles come from the stress less the perfect supercell's, averaged over the defect's own symmetry.", "known_error": "This kind missed its check against measurements. The main methods missed five measured migration volumes, all small, by 93% of their mean size on average. Only one was in a host with a gap, germanium, where r²SCAN has the right sign but over twice the size. No saddle's anisotropy was checked. A migration volume can depend on the supercell's size, mostly in oxides and Ge. In r²SCAN a larger supercell changed 13 of 77 migration volumes by over 10% and 0.5 Å³, with a median of 19% among those. Ten of them were among the 32 in oxides, and two among the five in Ge.", "definitions": "Strain and stress are positive in tension. The conventional cell's a lies along x and its b in the plane of x and y, and tensors are listed as xx, yy, zz, yz, xz and xy. The elastic dipole is minus the formation energy's slope in the strain, with the atoms' chemical potentials fixed. The relaxation volume is that energy's slope in the pressure, where 1 Å³ is 6.24 meV/GPa. It's the crystal's change of volume at a fixed number of sites. An atom's listed neighbours are only its nearest, and may leave out bonds that are over about a tenth longer. The barrier is the saddle's energy over the lowest form's, which needn't lie beside it, and leaves out the defect's formation. The migration dipole is the saddle's less the mean over the lowest form's orientations, and a positive migration volume means that pressure raises the barrier. Under biaxial strain the crystal is a film on the named plane with a free face, and under uniaxial stress a bar along the named direction with free sides, both by linear elasticity.", "notes": ["This charge needn't be the stable one at a given Fermi level.", "Without strain, one such path runs only along one line, or any equivalent one, and the search found none as low that spreads further."], "host_crystal": {"space_group": "C2/m", "a_b_c_Å": {"r²SCAN": [12.256, 3.04, 5.809], "HSE06": [12.279, 3.042, 5.808], "PBEsol": [12.279, 3.047, 5.81]}, "β_in_r²SCAN_degrees": 103.8, "volume_per_atom_Å3": {"r²SCAN": 10.51, "HSE06": 10.53, "PBEsol": 10.56}, "bulk_modulus_GPa": {"r²SCAN": 181, "HSE06": 181, "PBEsol": 168}, "elastic_constants_in_r²SCAN_GPa": {"C11": 243, "C12": 126, "C13": 138, "C15": -20, "C22": 355, "C23": 84, "C25": 13, "C33": 355, "C35": 9, "C44": 55, "C46": 19, "C55": 74, "C66": 99}, "band_gap_eV": {"r²SCAN": 3.02, "HSE06": 4.19, "PBEsol": 2.23}, "gap_under_pressure_meV_per_GPa": {"r²SCAN": 45.0, "HSE06": 46.3, "PBEsol": 45.6}}, "lowest_form": {"charge": 0, "net_spin_μB": 0, "structure_in_r²SCAN": {"point_group_within_0.1_Å": "-1", "in_words": "One Pd lies between the sites, with 2 O at 2.00 Å, 2 Ga at 2.40 Å and 2 Ga at 2.63 Å. One O has 3 Ga at 1.91 to 2.08 Å and 1 Pd at 2.00 Å, and lies 0.50 Å from a site of O, which in the perfect crystal has 3 neighbours at a mean 1.91 Å. The host's other largest moves are O by 0.50 Å.", "nearest_atoms_Å": ["O -0.84 -0.43 0.31", "Pd 0.84 0.43 -0.31", "Ga -0.78 -1.91 1.51", "Ga -0.97 -0.37 -1.66", "O 2.54 1.28 -0.94", "Ga -0.81 1.23 1.56", "Ga 2.66 1.22 1.03", "Ga 2.50 -0.38 -2.18"]}, "Bader_charges_and_volumes_in_r²SCAN": "Pd +0.00 e and 16.4 Å³; O -1.24 e and 10.7 Å³; the perfect host's Ga +1.99 e and 7.7 Å³; the perfect host's O -1.33 e and 12.4 Å³", "elastic_dipole_eV": {"r²SCAN": [20.4, 16.9, 21.5, 3.3, -1.4, 2.4], "HSE06": [20.0, 16.2, 21.0, 3.3, -1.2, 2.3], "PBEsol": [18.7, 15.7, 20.3, 3.0, -1.1, 2.3]}, "relaxation_volume_Å3": {"r²SCAN": 17.4, "HSE06": 17.0, "PBEsol": 17.4}}, "saddle": {"charge": 0, "net_spin_μB": 0, "structure_in_r²SCAN": {"point_group_within_0.1_Å": "m", "in_words": "One Pd lies between the sites, with 1 O at 2.02 Å, 2 O at 2.29 Å, 1 Ga at 2.35 Å, 2 Ga at 2.52 to 2.53 Å and 3 Ga at 2.71 to 2.83 Å. One O has 3 Ga at 1.96 to 2.04 Å and 1 Pd at 2.02 Å, and lies 0.76 Å from a site of O, which in the perfect crystal has 3 neighbours at a mean 1.91 Å.", "nearest_atoms_Å": ["O 0.98 0.00 -0.25", "Pd -0.98 0.00 0.25", "Ga 0.69 1.57 -1.39", "Ga 0.70 -1.57 -1.39", "Ga 0.80 0.00 1.78", "O -2.45 -1.54 1.11", "O -2.45 1.54 1.10", "Ga -2.71 -1.53 -0.76", "Ga -2.71 1.53 -0.76", "Ga -2.67 0.00 2.37"]}, "Bader_charges_and_volumes_in_r²SCAN": "Pd -0.02 e and 16.3 Å³; O -1.23 e and 10.1 Å³", "elastic_dipole_eV": {"r²SCAN": [20.3, 14.6, 20.2, 0.0, -2.7, 0.0], "HSE06": [20.0, 14.2, 19.7, 0.0, -2.6, 0.0], "PBEsol": [18.5, 13.5, 18.8, 0.0, -2.1, 0.0]}, "relaxation_volume_Å3": {"r²SCAN": 16.4, "HSE06": 16.1, "PBEsol": 16.3}}, "hop": {"largest_moves_between_its_ends": "Pd by (0.0, -1.5, 0.0) Å", "barrier_eV": {"r²SCAN": 0.45, "HSE06": 0.44, "PBEsol": 0.51}, "migration_dipole_eV": {"r²SCAN": [-0.2, -2.2, -1.4, 0.0, -1.3, 0.0], "HSE06": [0.0, -2.0, -1.3, 0.0, -1.3, 0.0], "PBEsol": [-0.2, -2.2, -1.5, 0.0, -1.0, 0.0]}, "migration_volume_Å3": {"r²SCAN": -1.0, "HSE06": -0.9, "PBEsol": -1.1}, "slopes_of_the_barrier": {"meV_per_%_of_biaxial_strain": {"(0 0 1)": {"r²SCAN": 17, "HSE06": 14, "PBEsol": 17}}, "meV_per_%_of_strain_under_uniaxial_stress": {"[1 0 0]": {"r²SCAN": -5, "HSE06": -5, "PBEsol": -5}}}, "classical_rates_with_an_assumed_prefactor_of_1e13_per_s": {"at_400_°C": {"log10_of_hops_per_s": {"r²SCAN": 9.6, "HSE06": 9.7, "PBEsol": 9.2}, "factor_at_1_GPa_of_pressure": {"r²SCAN": 1.1, "HSE06": 1.1, "PBEsol": 1.1}, "range_of_the_methods_in_decades": 0.5}, "at_1000_°C": {"log10_of_hops_per_s": {"r²SCAN": 11.2, "HSE06": 11.2, "PBEsol": 11.0}, "factor_at_1_GPa_of_pressure": {"r²SCAN": 1.1, "HSE06": 1.0, "PBEsol": 1.1}, "range_of_the_methods_in_decades": 0.3}}}, "agreement_of_the_methods": "Each of the defect's volumes and slopes has 3 methods. Of the 4 that aren't close to zero, they agree on every sign, and their range is a median 10% of the largest size. A repeat with r²SCAN in VASP gave no value of the migration volume. Its relaxation didn't finish.", "series_in_r²SCAN": {"hydrostatic_pressure": {"volume_change_%": [-1.5, 0.0, 1.5], "pressure_GPa": [2.8, 0.0, -2.63], "lowest_form": {"change_in_formation_energy_meV": [302, 0, -288], "mean_distance_from_Pd_to_its_2_nearest_O_Å": [1.992, 1.996, 2.0]}, "saddle": {"change_in_formation_energy_meV": [283, 0, -274], "mean_distance_from_Pd_to_its_1_nearest_O_Å": [2.018, 2.019, 2.02]}, "barrier_eV": [0.433, 0.452, 0.467]}, "biaxial_strain_on_(0 0 1)": {"strain_%": [-2.0, -1.0, 0.0, 1.0, 2.0], "stress_GPa": [-6.97, -3.54, 0.0, 3.55, 7.05], "volume_change_per_unit_strain": 1.37, "lowest_form": {"change_in_formation_energy_meV": [522, 247, 0, -226, -438], "mean_distance_from_Pd_to_its_2_nearest_O_Å": [1.982, 1.989, 1.996, 2.003, 2.011]}, "saddle": {"change_in_formation_energy_meV": [495, 232, 0, -208, -397], "mean_distance_from_Pd_to_its_1_nearest_O_Å": [1.998, 2.008, 2.019, 2.03, 2.042]}, "barrier_eV": [0.426, 0.437, 0.452, 0.471, 0.494]}, "uniaxial_stress_along_[1 0 0]": {"strain_%": [-1.0, 0.0, 1.0], "stress_GPa": [-1.54, 0.0, 1.56], "volume_change_per_unit_strain": 0.38, "lowest_form": {"change_in_formation_energy_meV": [82, 0, -78], "mean_distance_from_Pd_to_its_2_nearest_O_Å": [1.994, 1.996, 1.999]}, "saddle": {"change_in_formation_energy_meV": [87, 0, -83], "mean_distance_from_Pd_to_its_1_nearest_O_Å": [2.016, 2.019, 2.021]}, "barrier_eV": [0.457, 0.452, 0.447]}}, "run_times": ["r²SCAN relaxation and search for lower states of the perfect supercell, in our DFT code (170 atoms): 139 s on 8 vCPUs (AMD EPYC).", "r²SCAN relaxation and search for lower states, in our DFT code (171 atoms): 269 s on 8 vCPUs (AMD EPYC).", "r²SCAN relaxations and searches for lower states under strain of the perfect supercell, in our DFT code, 3 runs (170 atoms): 254 to 506 s each on 8 vCPUs (AMD EPYC).", "r²SCAN relaxations and searches for lower states under strain, in our DFT code (171 atoms): 3,807 s on 8 vCPUs (AMD EPYC 9755).", "r²SCAN saddle search and search for lower states, in our DFT code (171 atoms): 949 s on 8 vCPUs (AMD EPYC).", "r²SCAN saddle searches and searches for lower states under strain, in our DFT code (171 atoms): 2,058 s on 8 vCPUs (AMD EPYC).", "HSE06 relaxation and search for lower states of the perfect supercell, in our DFT code (170 atoms): 29 s on one H200.", "HSE06 relaxation and search for lower states, in our DFT code (171 atoms): 2,214 s on 16 vCPUs (AMD EPYC 9755).", "HSE06 saddle search and search for lower states, in our DFT code (171 atoms): 1,939 s on 16 vCPUs (AMD EPYC 9755).", "PBEsol relaxation and search for lower states of the perfect supercell, in our DFT code (170 atoms): 99 s on 8 vCPUs (AMD EPYC).", "PBEsol relaxation and search for lower states, in our DFT code (171 atoms): 162 s on 8 vCPUs (Intel Xeon).", "PBEsol saddle search and search for lower states, in our DFT code (171 atoms): 172 s on 8 vCPUs (AMD EPYC)."]}